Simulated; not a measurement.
{"formula": "Ca3Ir4Al7", "space_group": "C2/m", "property": "plasma frequency and Fermi velocity", "method": {"name": "r²SCAN", "program": "The DFT code and BoltzTraP2 26.3.1", "known_error": "In our tests on 28 metals, its plasma frequencies missed the measured ones by 13% in the median and were mostly too high, most of all in the magnets Fe and FeSn, at 1.7 and 2.6 times the measured."}, "notes": ["BoltzTraP2 interpolated the bands from 1829 irreducible k-points. The sums over the Fermi surface are at 300 K, without spin–orbit coupling. The plasma frequency is Drude's, unscreened. All electrons are taken to have one mean free path λ, which isn't calculated. Correlations that make electrons heavier are left out."], "values": {"plasma_frequency_eV": 3.74, "rms_fermi_velocity_1e5_m_per_s": 4.92, "resistivity_times_mean_free_path_1e-16_ohm_m2": 18.3, "lowest_plasma_frequency_eV": 2.81, "highest_plasma_frequency_eV": 4.93, "resistivity_times_mean_free_path_along_best_axis_1e-16_ohm_m2": 10.8, "resistivity_times_mean_free_path_along_worst_axis_1e-16_ohm_m2": 31.8}, "structure": {"cell": {"a": 15.476, "b": 4.23, "c": 9.522, "beta": 125.02}, "sites": [["Ca", "2a", 0, 0, 0], ["Ca", "4i", 0.3084, 0, 0.3006], ["Ir", "4i", 0.1075, 0, 0.819], ["Ir", "4i", 0.3345, 0, 0.7151], ["Al", "2c", 0, 0, 0.5], ["Al", "4i", 0.1621, 0, 0.4199], ["Al", "4i", 0.3114, 0, 0.9744], ["Al", "4i", 0.4959, 0, 0.7207]], "relaxed_in": "r²SCAN", "starting_structure": "a calculated one from the Alexandria database"}, "ground_state": {"method": "r²SCAN", "program": "dft", "energy_above_hull_meV_per_atom": 113, "magnetic_order": "none"}, "notes_on_the_results": {"notes": ["The plasma frequency is 4.93 eV along b, 3.13 at 15° from a and 2.81 at 15° from the normal to the ab plane, with a root mean square of 3.74. On their own k-mesh, these sums have 0.40 states per eV and atom at the Fermi level.", "The resistivity times λ is 10.8 × 10⁻¹⁶ Ω m² along b, 25.0 at 9° from a and 31.8 at 9° from the normal to the ab plane, with a harmonic mean of 18.3."]}, "run_times": {"this_property": ["r²SCAN single point with band energies, 8 runs (14 atoms, 189 k-points): from 8 s (bands at 85 k-points) to 55 s (bands at 320 k-points) on 16 vCPUs, summing to 3.7 min.", "BoltzTraP2, band interpolation and Boltzmann transport, 4 runs (14 atoms, 9 bands): from 3 s (85 irreducible k-points) to 30 s (1,829 irreducible k-points) on 4 vCPUs (Intel Xeon), summing to 48 s.", "Together these used 62 vCPU-minutes."]}}